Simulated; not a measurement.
{"series": "Splitting the dimer of M(acac)2, in the gas", "what_changes": "the central atom, M", "about": "These values are gathered from the members' own records, and the series may have further members that aren't given here. A pair of members is compared in the methods that have both. The methods disagree on it if two put it in opposite orders, each by more than any stated margin, and it's otherwise too close to tell if one is within that margin. Signs are counted likewise. A percentage is null where the mean size is within the margin. Agreement between methods doesn't show that they're right.", "quantities": [{"quantity": "the reaction's enthalpy at 298 K, in kJ/mol", "methods_and_checks": ["Single points, in Gaussian bases, on PBE0-D3(BJ) structures, with shared vibrational and spin–orbit terms. CCSD(T) is in a triple-zeta basis, with MP2's correction to quadruple zeta. A member may never have been made. The check that follows covers only the members that are marked as within it. On 20 measured enthalpies of splitting dimers (halides of Li, Na, K, Al, Ga, In, Sn and Fe, and Al2Me6), ωB97M-V is off by a mean of 5 kJ/mol (3.1%), and passes the marks that were set beforehand."], "members": [{"member": "Mg(acac)2", "note": "The dimer is bridged by 3 acac.", "ωB97M-V": 127.5, "PBE0-D3(BJ)": 120.0, "r²SCAN-D4": 127.2, "ωB97M(2)": 125.9}, {"member": "Ca(acac)2", "note": "The dimer is bridged by 3 acac.", "ωB97M-V": 171.7, "PBE0-D3(BJ)": 163.7, "r²SCAN-D4": 166.8, "ωB97M(2)": 177.2}, {"member": "Sr(acac)2", "note": "The dimer is bridged by 3 acac.", "ωB97M-V": 176.0, "PBE0-D3(BJ)": 168.0, "r²SCAN-D4": 169.6, "ωB97M(2)": 180.2}, {"member": "Zn(acac)2", "note": "The lowest dimer found is a loose pair, with no bonded bridge.", "ωB97M-V": 60.1, "PBE0-D3(BJ)": 50.5, "r²SCAN-D4": 55.5, "ωB97M(2)": 57.8}], "agreement": {"margin": 4.0, "all methods": {"on_each_member's_sign": {"agree": 4, "disagree": 0}, "on_each_pair's_order": {"agree": 5, "disagree": 0, "too_close_to_tell": 1}}, "PBE0-D3(BJ) against ωB97M-V": {"on_each_member's_sign": {"agree": 4, "disagree": 0}, "on_each_pair's_order": {"agree": 6, "disagree": 0}, "mean_difference": -8.28, "mean_absolute_difference_as_percent_of_the_mean_size": 6.2, "mean_absolute_difference_in_changes_between_members_as_percent_of_their_mean_size": 1.6}, "r²SCAN-D4 against ωB97M-V": {"on_each_member's_sign": {"agree": 4, "disagree": 0}, "on_each_pair's_order": {"agree": 5, "disagree": 0, "too_close_to_tell": 1}, "mean_difference": -4.05, "mean_absolute_difference_as_percent_of_the_mean_size": 3.0, "mean_absolute_difference_in_changes_between_members_as_percent_of_their_mean_size": 4.7}, "ωB97M(2) against ωB97M-V": {"on_each_member's_sign": {"agree": 4, "disagree": 0}, "on_each_pair's_order": {"agree": 5, "disagree": 0, "too_close_to_tell": 1}, "mean_difference": 1.45, "mean_absolute_difference_as_percent_of_the_mean_size": 2.5, "mean_absolute_difference_in_changes_between_members_as_percent_of_their_mean_size": 7.5}}}]}